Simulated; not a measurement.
{"property": "core-level binding energies and their shifts (XPS)", "surface": "Si(111), with one OH on each top Si atom", "species": "What this step leaves on the surface.", "step": "First ligand exchange, on Si(111), with one OH on each top Si atom: SiMe₃(NMe₂) binds at O–H and loses NMe₂ as HNMe₂", "equation": "O–H* + SiMe₃(NMe₂) → O–SiMe₃* + HNMe₂", "notation": "A star marks what is bound to the surface. Me is methyl and NMe₂ is dimethylamido.", "molecules": ["SiMe₃(NMe₂), (dimethylamino)trimethylsilane (DMATMS)", "HNMe₂, dimethylamine"], "structure_from": "r²SCAN+rVV10 in our DFT code relaxed it, after a search with a learned potential. In that functional the step's energy is -0.86 eV, where a negative one is downhill. That doesn't show that the step occurs, and the product may have lower forms.", "series": ["Core levels after a step on several surfaces: SiMe₃(NMe₂) binds at X–H and loses NMe₂ as HNMe₂, changing the surface"], "slab": "The slab was cut from the bulk crystal, with 3 bilayers and an H-capped back. The lowest bilayer and its H are held. The best arrangements from annealing with the learned potential PET-MAD-S were at most 0.01 eV lower in DFT. Here its cell has 55 Si, 9 O, 26 H and 3 C in all, on 1.15 nm², which makes 0.87 of the added species per nm². The full, ordered layer is an idealised ending.", "definition": "A binding energy is the energy that takes one electron out of that atom's core shell, with the other electrons relaxed and the nuclei held, as in the main line of an X-ray photoelectron spectrum (XPS). It counts from the clean face's vacuum level, with the substrate's own lines held where they are on the clean face, as spectra are aligned in practice. A measured spectrum counts from the sample's Fermi level, and so lies several eV lower, so it's the distances between the lines here, the substrate's included, that compare with one. A shift is this line less the other, so that a positive one is a higher binding energy. Its initial-state part is the change in the depth of the shell's Kohn–Sham level without a hole, and its final-state part is the rest, which is negative where the hole is better screened. Satellites, multiplets and vibrations are left out.", "method": "Plane-wave PAW DFT in VASP 6.6.1, in r²SCAN, HSE06 and PBEsol, all on that one structure, with a cutoff of 450 eV, real-space projectors, Gaussian smearing of 0.05 eV, a shifted 2×2 mesh, and the Coulomb kernel cut off across the vacuum. The PAW files are Si_GW, O, H and C. Each energy is the difference of two self-consistent total energies, with and without the hole (ΔSCF). The hole is spherical and has no spin, and the rest of the core is frozen. The runs have no spin. The electron leaves the slab. Our own classical correction turns the thin slab, with a hole in every cell, into a thick solid with one hole. It treats the hole as a charge in a layered dielectric (after Komsa and Pasquarello, Phys. Rev. Lett. 110, 095505, 2013), whose permittivity is the slab's own answer to a field in r²SCAN. With a hole the bands' fillings are held, with few or no empty bands, so VASP's warnings of too few bands and of their order are expected. The energy is minimised until a step gains under 3 meV, or for at most 16 steps (twice, if those still gain over 30), in PBEsol from the ground state's orbitals, and then in each other functional from the last one's. That aims at the state which grows out of the ground state, though where the hole pulls an empty level down, electrons can drift into it. HSE06 took one point of that mesh, plus r²SCAN's change from there to the whole mesh. Charges are Bader's, from critic2, and count the hole's own. They're only a rough guide to a shift, since a hole makes its atom's basin swell, and the border between two atoms of one element moves easily. So a species' gain of Bader electrons overstates what the hole draws from the slab, most of all where its atom is bonded to the surface. A bond here is a distance within about 0.4 Å of the sum of two covalent radii. For H that is 0.3 Å, so a line's fragment may be named without an H that bridges to the surface.", "scale": "The calculation gives only differences, so each functional is made to match one measured line of each element, which no shift depends on: Si 2p3/2 at 107.1 eV in SiH4 gas (our estimate from the 107.3 eV that Ozaki et al., 2016 give for Si 2p, which we take for the doublet's centre); C 1s at 290.84 eV in CH4 gas (as given by Wang and Chong, 2025); O 1s at 539.9 eV in H2O gas (as given by Ozaki et al., 2016).", "known_errors": "Our lab check was on bare and ended faces of Si, Ge, diamond and SiC, small organic molecules on Si and Ge, and bare III–V faces. r²SCAN missed 31 measured shifts between two lines of one element in one sample by 0.12 eV on average, or 25% of their mean size (HSE06 by 0.12 eV and PBEsol by 0.14 eV), and by 0.6 at most, and had the right sign in 24 of the 25 of 0.2 eV or more. It missed 6 distances between lines of unlike elements by 0.17 eV on average, or 0.06% (HSE06 by 0.16 eV and PBEsol by 0.24 eV), and by 0.3 at most. In a change of those from one species or surface to another it missed by 0.23 eV, or 25% of the changes' mean size. That met our own marks. It had no case like this one, with such a species on this sort of substrate, so these values' errors may be larger. On the molecules by which we chose the PAW files, r²SCAN's shifts differed on average from those of all-electron PySCF, whose whole core relaxes, by 0.18 eV for Si (7%; 6 molecules; 0.11 eV in the final-state part alone), 0.05 eV for C (1%; 10 molecules; 0.03 eV in the final-state part alone) and 0.03 eV for O (2%; 8 molecules; 0.05 eV in the final-state part alone). In tests on a few insulators and semiconductors, a line moved by 0.03 eV on average and 0.16 at most with the holes twice as far apart, at the same coverage (21 holes, in PBEsol); by 0.03 eV on average and 0.10 at most with a thicker slab (9 holes, in PBEsol); by 0.01 eV on average and 0.08 at most with a finer k-mesh (15 holes, in PBEsol); by 0.03 eV on average and 0.13 at most with a cutoff of 600 eV and exact projectors (9 holes, in r²SCAN). No shift of a surface species from a free molecule was checked against measurements, and such a one also has the error of the face's vacuum level. The lines are for this coverage, and include the field of the species in the other cells. In three PBEsol tests outside metals, a quarter of the coverage moved a line by 0.14 to 0.37 eV, or 14 to 27% of the species' change to the vacuum level. A line also depends on its structure: bonds 0.02 Å shorter moved one molecule's Hf 4f by 0.22 eV.", "substrate": {"about": "Its own lines are of a hole on one atom near the clean slab's middle, which is only 5 Å under its outermost atoms, moved by their initial-state shifts to the mean of that element's atoms there.", "binding_energy_eV": {"Si 2p3/2": {"r²SCAN": 103.62, "HSE06": 103.79, "PBEsol": 103.75}}, "electronic_permittivity_in_the_slab's_middle_in_r²SCAN": 11.0, "change_of_the_vacuum_level_from_the_clean_face's_in_r²SCAN_eV": -0.07}, "lines": [{"line": "Si 2p3/2", "atom": "Si1", "which_is": "Si in C3H9Si, bonded to 3 C, and to O of the surface", "atoms_like_it_with_itself": 1, "bond_lengths_ang": {"C": [1.86, 1.86, 1.87], "surface O": [1.65]}, "height_over_the_clean_face's_outermost_heavy_atom_ang": 1.7, "binding_energy_eV": {"r²SCAN": 105.33, "HSE06": 105.36, "PBEsol": 105.26}, "shifts": [{"from": "the substrate's own line", "eV": {"r²SCAN": 1.71, "HSE06": 1.57, "PBEsol": 1.51}, "initial-state_part_in_r²SCAN_eV": -0.13, "final-state_part_in_r²SCAN_eV": 1.84}, {"from": "free SiMe3(NMe2)'s Si bonded to N and 3 C", "eV": {"r²SCAN": -0.53, "HSE06": -0.52, "PBEsol": -0.6}, "initial-state_part_in_r²SCAN_eV": 0.57, "final-state_part_in_r²SCAN_eV": -1.1}], "in_r²SCAN": {"bader_charge_without_and_with_the_hole_e": [2.91, 2.25], "species'_gain_of_bader_electrons_with_the_hole": 0.22, "correction_for_the_hole's_images_already_included_eV": 3.15}}, {"line": "C 1s", "atom": "C2", "which_is": "C in C3H9Si, bonded to 3 H and Si", "atoms_like_it_with_itself": 3, "bond_lengths_ang": {"H": [1.09, 1.09, 1.09], "Si": [1.86]}, "height_over_the_clean_face's_outermost_heavy_atom_ang": 2.2, "binding_energy_eV": {"r²SCAN": 288.53, "HSE06": 288.57, "PBEsol": 288.55}, "shifts": [{"from": "free SiMe3(NMe2)'s C bonded to 3 H and Si", "eV": {"r²SCAN": -1.15, "HSE06": -1.13, "PBEsol": -1.19}, "initial-state_part_in_r²SCAN_eV": 0.01, "final-state_part_in_r²SCAN_eV": -1.16}], "in_r²SCAN": {"bader_charge_without_and_with_the_hole_e": [-0.76, -1.43], "species'_gain_of_bader_electrons_with_the_hole": 0.09, "range_of_the_like_atoms'_initial-state_shifts_from_this_one_eV": [-0.1, 0.23], "correction_for_the_hole's_images_already_included_eV": 3.24}}, {"line": "O 1s", "atom": "O3", "which_is": "surface O bonded to Si, and to Si of the species", "atoms_like_it_with_itself": 1, "bond_lengths_ang": {"Si": [1.63], "species Si": [1.65]}, "height_over_the_clean_face's_outermost_heavy_atom_ang": 0.0, "binding_energy_eV": {"r²SCAN": 535.62, "HSE06": 535.59, "PBEsol": 535.63}, "in_r²SCAN": {"bader_charge_without_and_with_the_hole_e": [-1.65, -0.95], "correction_for_the_hole's_images_already_included_eV": 2.81}}], "agreement_of_the_functionals": {"shifts_whose_sign_they_agree_on": 3, "shifts_whose_sign_they_disagree_on": 0, "their_mean_span": "0.11 eV, or 10% of the shifts' mean size"}, "clean_face's_top_atoms'_binding_energies_in_r²SCAN_eV": ["O bonded to H and Si, 0.0 Å deep: 536.43", "Si bonded to O and 3 Si, 1.7 Å deep: 104.40", "Si bonded to 4 Si, 2.4 Å deep: 103.34"], "structure": {"about": "In Å, with z along the outward normal. The atoms with lines are numbered, and the rest of the species and the slab's nearest atoms follow.", "cell_ang": [[11.531, 0.0, 0.0], [-5.766, 9.986, 0.0], [0.0, 0.0, 24.0]], "atoms": ["Si1 0.00 0.00 0.00", "C2 -1.66 0.65 0.53", "O3 0.06 -0.05 -1.65", "C 0.23 -1.74 0.64", "H 1.28 -2.04 0.64", "H -0.11 -1.81 1.68", "H -0.34 -2.48 0.06", "C 1.37 1.07 0.65", "H 2.34 0.59 0.50", "H 1.25 1.25 1.72", "H 1.40 2.04 0.14", "H -1.66 0.86 1.60", "H -2.45 -0.09 0.34", "H -1.91 1.57 0.00", "Si -0.01 0.04 -3.27", "H 1.66 -2.79 -1.17", "H -3.96 0.61 -1.18", "H 3.83 0.81 -1.22", "O 2.01 3.41 -1.68", "O -2.02 3.40 -1.67", "O -3.95 -0.20 -1.70", "H -2.58 -2.64 -1.30", "O -2.11 -3.38 -1.70", "O 3.84 -0.04 -1.67", "H 2.26 4.26 -1.30", "O 1.85 -3.56 -1.71", "H -2.04 4.27 -1.26", "Si -0.05 -2.16 -4.10", "Si 1.88 1.18 -4.09", "Si -1.95 1.16 -4.05"]}, "run_times": ["the ground state of a slab in VASP, in PBEsol and then r²SCAN, with its answer to a field (93 atoms): 671 s on 16 vCPUs (AMD EPYC).", "the ground state of a slab in VASP, in PBEsol and then r²SCAN and then HSE06 (93 atoms): 630 s on 16 vCPUs (AMD EPYC).", "a core hole of a slab in VASP, in PBEsol and then r²SCAN, 3 runs (93 atoms): 255 to 374 s each on 16 vCPUs (AMD EPYC).", "a core hole of a slab in VASP, in PBEsol and then r²SCAN and then HSE06, 3 runs (93 atoms): 338 to 517 s each on 16 vCPUs (AMD EPYC, Intel Xeon)."]}